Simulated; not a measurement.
{"formula": "Ba2RhAuZn6", "space_group": "Fm-3m", "property": "Bader charges", "method": {"name": "r²SCAN, with Bader's analysis of the density", "program": "our DFT code", "known_error": "In our tests on over 100 crystals, our DFT code's and VASP's mean charges of an element differed by 0.01 e in the median, and by about 0.3 e at most, in perchlorates, where our DFT code's match a calculation with all the electrons."}, "notes": ["A Bader charge is not an oxidation state: in a salt it's usually smaller, and in an alloy it also counts how the atoms share the space.", "Our own script averages the atoms' charges, and gives any maximum of the density on a bond between two like atoms of a non-metal or metalloid to those atoms.", "Electrons between the atoms, as in an electride, count as an atom's unless the density has a maximum there.", "The values leave out spin–orbit coupling."], "structure": {"cell": {"a": 9.814}, "sites": [["Ba", "8c", 0.25, 0.25, 0.25], ["Rh", "4a", 0, 0, 0], ["Au", "4b", 0.5, 0.5, 0.5], ["Zn", "24e", 0.2446, 0, 0]], "relaxed_in": "r²SCAN", "starting_structure": "a calculated one from the Alexandria database"}, "values": {"mean_charges_e": {"Ba": 1.25, "Rh": -1.09, "Au": -1.32, "Zn": -0.01}, "mean_basin_volumes_Å3": {"Ba": 28.7, "Rh": 23.0, "Au": 27.6, "Zn": 21.4}}, "ground_state": {"method": "r²SCAN", "program": "our DFT code", "energy_above_hull_meV_per_atom": 80, "magnetic_order": "none"}, "run_times": {"this_property": ["Our DFT code, r²SCAN single point with Bader charges (10 atoms, 7×7×7 k-mesh): 25 s on 4 vCPUs (Intel Xeon)."]}}